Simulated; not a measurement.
{"formula": "K2Zr3OF12", "space_group": "R-3m", "property": "band gap", "method": {"name": "HSE06, without phonons or spin–orbit coupling, but for the values that name the coupling", "program": "dft"}, "notes": ["HSE06's band edges were sought on its k-mesh, at points where the ground state's bands lie at or near their edges, and where its own levels pointed to a narrower gap. So a place that symmetry doesn't fix is usually taken from those bands, and is only rough.", "Coordinates of k are in the reciprocal axes of the conventional cell."], "structure": {"cell": {"a": 7.697, "c": 28.701}, "sites": [["K", "3a", 0, 0, 0], ["K", "3b", 0, 0, 0.5], ["K", "6c", 0, 0, 0.1371], ["Zr", "18h", 0.1513, 0.8487, 0.2707], ["O", "6c", 0, 0, 0.286], ["F", "18f", 0.349, 0, 0], ["F", "18h", 0.1118, 0.8882, 0.5914], ["F", "18h", 0.1442, 0.8558, 0.2016], ["F", "18h", 0.162, 0.838, 0.9228]], "relaxed_in": "r²SCAN", "starting_structure": "a measured one from the Crystallography Open Database"}, "values": {"band_gap_eV": 7.66, "gap_type": "direct", "valence_top_at": "near k = (0.12, 0.13, 1.5)", "conduction_bottom_at": "near k = (0.12, 0.13, 1.5)", "least_direct_gap_eV": 7.66, "band_gap_with_spin_orbit_eV": 7.65}, "ground_state": {"method": "r²SCAN", "program": "dft", "energy_above_hull_meV_per_atom": 0, "band_gap_eV": 6.34, "magnetic_order": "none"}, "notes_on_the_results": {"notes": ["The conduction bands are as low at a point near k = (0.27, 0.37, 1), to within 0.01 eV.", "The gap with spin–orbit coupling is HSE06's, less the 0.01 eV that the coupling takes from the gap in r²SCAN on this structure."], "on_the_method": {"known_error": "In our tests on 19 crystals other than halides to which it gave over 6 eV, HSE06 missed the measured gap, mostly an edge of absorption, by 0.65 eV on average, and was usually too narrow."}}, "run_times": {"this_property": ["HSE06 single point with band energies (36 atoms, 16 k-points, bands at 5 k-points): 64 s on 16 vCPUs (AMD EPYC).", "r²SCAN+SOC single point with band energies (36 atoms, 25 k-points, with a search for the band edges over many further k-points): 36 s on 16 vCPUs (AMD EPYC).", "Together these used 27 vCPU-minutes.", "Of these, the runs added for a study of the band edges with spin–orbit coupling (methods run: r²SCAN+SOC) used 9.6 vCPU-minutes.", "A calculation may also rest on runs that weren't added for it."]}}